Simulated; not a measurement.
{"material": "amorphous TiO₂ on Si₃Ge", "family": "amorphous insulators on silicon, germanium and other cubic channels", "design": {"channel": "Si3Ge", "host": "Ti", "guest": null, "share": 0.2, "nitrogen": 0}, "what": "one periodic stack of amorphous TiO₂ and Si₃Ge(001), with two interfaces", "formula": "Ti39Ge24O94Si64", "method": "A stack is periodic, with two abrupt interfaces on Si₃Ge(001), and has no native oxide, interlayer, hydrogen or fixed charge. The insulator has just enough extra anions to take the electrons of the faces' cut bonds. The channel is an unstrained, ordered cell of eight atoms, and not a random alloy. The insulator was melted and quenched between the faces by the learned potential PET-MAD, with every mass set to 25 u, under restraints that keep the channel whole, its back bonds free of anions, the anions apart and the film unpolarised. Then r²SCAN relaxed it for up to about eight steps at one k-point, with the channel's inner planes held, and lined up the two sides by the potentials at their atoms. The insulator's edges are medians over 6 cells of the glass alone, which PET-MAD quenched and r²SCAN relaxed. They are from PBE0 with 1/ε∞ of exact exchange, in one snapshot of PET-MAD's zero-point and 300 K vibrations. The channel's edges are HSE06's at r²SCAN's lattice, with the valence edge raised as spin–orbit coupling raises r²SCAN's. The code is our DFT code, but for the channel's lattice and spin–orbit shift and the glass's ε∞, which are VASP's.", "check_against_measurements": {"summary": "This method failed its check, against internal photoemission from one group on 12 channels and photoemission from seven groups on silicon. Between channels, a change in the insulator's conduction edge over the channel's valence edge was 0.68 eV off (root mean square), where 0.5 was allowed and predicting no change gives 0.70. A change of insulator was 0.69 eV off for electrons, against 0.64, and 0.87 for holes, against 0.92. Without silica, both were about twice as far off as predicting no change. Against internal photoemission, the conduction edges of insulators other than silica lay 0.5 eV too low on silicon, on average, and 0.5 eV too high on germanium. Barriers for holes were 0.7 eV too high on average, and Al₂O₃'s and HfO₂'s on silicon 0.9 to 2.3 eV too high. Nine of the alloy channels weren't compared, SiGe among them. The channel's gap, which the barrier for electrons subtracts, is unchecked, as are the density, the permittivity and the bonds.", "properties": {}}, "caveats": ["The potential feels no long-range field, and it sets where the ions near the interface end up, and so the interface's dipole. Melting eight pairs again in r²SCAN moved their mean barriers by up to 0.7 eV, and the standard errors leave that out.", "A stack has a gap if r²SCAN gives it over 0.3 eV at its one k-point. The others are averaged in, and the mean is unsound if they are the majority.", "By our own rule, a cell is partly crystallised if its cations' strongest Bragg peak is over half a perfect crystal's. Glassy ones have 0.15 to 0.4 of it, and some lie between.", "The hybrid's gaps of these glasses can miss those of real films by about 2 eV either way. Silica's is 9.9 eV against a measured 8.9 (Afanas'ev and Stesmans, 2000)."], "against_photoemission": "This very pair wasn't compared. In the check's TiO₂ on Si, the barrier for holes is 1.13 eV above one group's measured value. This design may miss by another amount.", "this_stack": {"electron_barrier_ev": null, "hole_barrier_ev": null, "r2scan_gap_at_one_k_point_ev": 0.086}, "mean_of_all_stacks": {"electron_barrier_ev": null, "hole_barrier_ev": null, "percent_with_a_gap": 40.0}, "partly_crystallised": false, "strongest_bragg_peak_of_the_cations": 0.351, "mean_atom_of_the_channel_faces": {"bonds_to_insulator_anions": 2.062, "bonds_to_insulator_cations": 0.0, "bonds_along_the_face": 0.0, "share_with_under_four_bonds": 0.0}, "largest_force_left_ev_angstrom": 0.085, "quench_ps": 14.4, "structure_from_learned_potential": {"lattice_angstrom": [[10.99, 0.0, 0.0], [0.0, 10.99, 0.0], [0.0, 0.0, 30.508]], "sites_fractional": [["Si", 0.0234, 0.029, 0.4456], ["Si", 0.2284, 0.2307, 0.4507], ["Si", 0.9701, 0.473, 0.449], ["Si", 0.2681, 0.7806, 0.4535], ["Si", 0.4733, 0.9888, 0.4533], ["Si", 0.774, 0.264, 0.4393], ["Si", 0.5258, 0.5181, 0.4522], ["Si", 0.7325, 0.7226, 0.4525], ["Ge", 0.1237, 0.3749, 0.4066], ["Si", 0.3743, 0.1284, 0.4063], ["Ge", 0.1258, 0.8746, 0.4056], ["Si", 0.3779, 0.6307, 0.4107], ["Ge", 0.6203, 0.3757, 0.4038], ["Si", 0.886, 0.1274, 0.3987], ["Ge", 0.6225, 0.8745, 0.4108], ["Si", 0.875, 0.6253, 0.406], ["Si", 0.006, 0.2549, 0.3572], ["Ge", 0.2519, 0.0018, 0.3597], ["Si", 0.9994, 0.7493, 0.3612], ["Ge", 0.254, 0.5049, 0.3629], ["Si", 0.497, 0.2487, 0.3602], ["Ge", 0.7486, 0.9969, 0.3611], ["Si", 0.4996, 0.7507, 0.3622], ["Ge", 0.7509, 0.5022, 0.3592], ["Si", 0.1236, 0.1264, 0.3152], ["Si", 0.3764, 0.3736, 0.3152], ["Si", 0.1236, 0.6264, 0.3152], ["Si", 0.3764, 0.8736, 0.3152], ["Si", 0.6236, 0.1264, 0.3152], ["Si", 0.8764, 0.3736, 0.3152], ["Si", 0.6236, 0.6264, 0.3152], ["Si", 0.8764, 0.8736, 0.3152], ["Si", 0.9986, 0.0014, 0.2712], ["Si", 0.2514, 0.2486, 0.2712], ["Si", 0.9986, 0.5014, 0.2712], ["Si", 0.2514, 0.7486, 0.2712], ["Si", 0.4986, 0.0014, 0.2712], ["Si", 0.7514, 0.2486, 0.2712], ["Si", 0.4986, 0.5014, 0.2712], ["Si", 0.7514, 0.7486, 0.2712], ["Ge", 0.1236, 0.3736, 0.2261], ["Si", 0.3764, 0.1264, 0.2261], ["Ge", 0.1236, 0.8736, 0.2261], ["Si", 0.3764, 0.6264, 0.2261], ["Ge", 0.6236, 0.3736, 0.2261], ["Si", 0.8764, 0.1264, 0.2261], ["Ge", 0.6236, 0.8736, 0.2261], ["Si", 0.8764, 0.6264, 0.2261], ["Si", 0.9986, 0.2486, 0.1801], ["Ge", 0.2514, 0.0014, 0.1801], ["Si", 0.9986, 0.7486, 0.1801], ["Ge", 0.2514, 0.5014, 0.1801], ["Si", 0.4986, 0.2486, 0.1801], ["Ge", 0.7514, 0.0014, 0.1801], ["Si", 0.4986, 0.7486, 0.1801], ["Ge", 0.7514, 0.5014, 0.1801], ["Si", 0.1236, 0.1264, 0.1351], ["Si", 0.3764, 0.3736, 0.1351], ["Si", 0.1236, 0.6264, 0.1351], ["Si", 0.3764, 0.8736, 0.1351], ["Si", 0.6236, 0.1264, 0.1351], ["Si", 0.8764, 0.3736, 0.1351], ["Si", 0.6236, 0.6264, 0.1351], ["Si", 0.8764, 0.8736, 0.1351], ["Si", 0.9988, 0.9957, 0.0903], ["Si", 0.2476, 0.255, 0.0907], ["Si", 0.9888, 0.5079, 0.0917], ["Si", 0.248, 0.7507, 0.0885], ["Si", 0.496, 0.0018, 0.0918], ["Si", 0.7508, 0.2512, 0.0896], ["Si", 0.4973, 0.4988, 0.0893], ["Si", 0.7508, 0.7497, 0.0903], ["Ge", 0.1042, 0.3735, 0.0482], ["Si", 0.3783, 0.1318, 0.0479], ["Ge", 0.1081, 0.8623, 0.0408], ["Si", 0.372, 0.6236, 0.0437], ["Ge", 0.6231, 0.3735, 0.0425], ["Si", 0.8753, 0.1205, 0.0467], ["Ge", 0.6118, 0.8682, 0.0469], ["Si", 0.8856, 0.6425, 0.0445], ["Si", 0.0109, 0.2259, 0.0012], ["Ge", 0.229, 0.0252, 0.0041], ["Si", 0.0395, 0.7479, 0.9739], ["Ge", 0.212, 0.5161, 0.0024], ["Si", 0.5215, 0.2209, 0.999], ["Ge", 0.7284, 0.0092, 0.0022], ["Si", 0.5105, 0.7298, 0.9984], ["Ge", 0.7366, 0.5309, 0.0003], ["O", 0.7525, 0.4181, 0.8525], ["O", 0.6455, 0.2582, 0.5607], ["O", 0.7443, 0.151, 0.8893], ["O", 0.2032, 0.7448, 0.4993], ["Ti", 0.4279, 0.0629, 0.7645], ["O", 0.723, 0.1822, 0.4791], ["Ti", 0.9438, 0.2398, 0.7501], ["O", 0.2571, 0.4811, 0.7427], ["O", 0.0773, 0.9735, 0.7252], ["O", 0.7276, 0.6918, 0.891], ["Ti", 0.6069, 0.0665, 0.6594], ["O", 0.3772, 0.6877, 0.7703], ["O", 0.9638, 0.8765, 0.574], ["O", 0.6314, 0.6178, 0.4645], ["O", 0.4454, 0.7889, 0.956], ["O", 0.7769, 0.9501, 0.951], ["O", 0.3349, 0.5914, 0.6563], ["O", 0.9825, 0.2705, 0.8623], ["O", 0.7859, 0.9873, 0.6568], ["Ti", 0.5018, 0.5299, 0.6574], ["O", 0.0548, 0.6246, 0.5762], ["O", 0.3081, 0.1142, 0.809], ["O", 0.1276, 0.1254, 0.4625], ["O", 0.4642, 0.1396, 0.642], ["O", 0.4135, 0.9092, 0.7857], ["Ti", 0.3095, 0.7933, 0.8178], ["O", 0.9221, 0.4035, 0.7609], ["O", 0.9309, 0.2681, 0.9589], ["Ti", 0.4457, 0.562, 0.8603], ["O", 0.2838, 0.626, 0.8409], ["Ti", 0.9618, 0.5769, 0.7685], ["O", 0.4154, 0.4504, 0.8029], ["Ti", 0.7636, 0.4052, 0.7944], ["O", 0.527, 0.5691, 0.7158], ["O", 0.3561, 0.4087, 0.874], ["Ti", 0.6878, 0.5224, 0.8956], ["O", 0.4261, 0.3729, 0.6843], ["O", 0.7946, 0.5895, 0.7781], ["O", 0.5275, 0.5214, 0.9107], ["O", 0.1108, 0.8377, 0.9399], ["O", 0.6956, 0.7617, 0.7056], ["Ti", 0.0643, 0.7985, 0.7244], ["O", 0.7939, 0.7718, 0.4974], ["O", 0.5483, 0.6643, 0.6266], ["O", 0.4569, 0.8085, 0.6899], ["O", 0.8295, 0.4482, 0.5709], ["O", 0.288, 0.7601, 0.5948], ["Ti", 0.6482, 0.1238, 0.5262], ["O", 0.1061, 0.0277, 0.8359], ["Ti", 0.2012, 0.5559, 0.6944], ["Ti", 0.9854, 0.4833, 0.5564], ["Ti", 0.1565, 0.0529, 0.6758], ["O", 0.3714, 0.8843, 0.464], ["O", 0.4797, 0.4511, 0.4967], ["Ti", 0.0813, 0.9282, 0.8897], ["O", 0.2112, 0.2034, 0.6444], ["O", 0.008, 0.0403, 0.6419], ["Ti", 0.1205, 0.2004, 0.8448], ["O", 0.7999, 0.2261, 0.7907], ["Ti", 0.5037, 0.7303, 0.7408], ["O", 0.2387, 0.2104, 0.8879], ["O", 0.766, 0.4811, 0.9453], ["Ti", 0.2298, 0.4961, 0.8042], ["O", 0.2012, 0.3357, 0.8159], ["Ti", 0.3784, 0.2742, 0.8275], ["Ti", 0.8635, 0.8983, 0.5285], ["O", 0.7781, 0.7761, 0.6161], ["O", 0.1298, 0.1475, 0.9865], ["O", 0.9528, 0.9747, 0.4876], ["Ti", 0.731, 0.3399, 0.6031], ["O", 0.9034, 0.7381, 0.9531], ["Ti", 0.324, 0.32, 0.9229], ["O", 0.2793, 0.2904, 0.4958], ["Ti", 0.8995, 0.1918, 0.9062], ["Ti", 0.6064, 0.0832, 0.8672], ["Ti", 0.9028, 0.8824, 0.6307], ["Ti", 0.3202, 0.7829, 0.6535], ["Ti", 0.1719, 0.0212, 0.7777], ["O", 0.623, 0.1233, 0.9833], ["O", 0.2742, 0.5344, 0.5415], ["O", 0.4517, 0.2684, 0.9558], ["O", 0.255, 0.8727, 0.8704], ["O", 0.0689, 0.1692, 0.7786], ["O", 0.1788, 0.8456, 0.7835], ["O", 0.9451, 0.8502, 0.8744], ["O", 0.8658, 0.3691, 0.4572], ["O", 0.1247, 0.4453, 0.6592], ["O", 0.4903, 0.0014, 0.8976], ["O", 0.2096, 0.7384, 0.6963], ["Ti", 0.8726, 0.1412, 0.6615], ["O", 0.4385, 0.2485, 0.7661], ["O", 0.246, 0.427, 0.9553], ["O", 0.287, 0.0639, 0.7283], ["O", 0.2965, 0.9954, 0.9521], ["O", 0.705, 0.1924, 0.6412], ["O", 0.9447, 0.7578, 0.7657], ["O", 0.2437, 0.939, 0.6516], ["O", 0.6239, 0.644, 0.9847], ["O", 0.5926, 0.5861, 0.8362], ["O", 0.0032, 0.0662, 0.9103], ["O", 0.5783, 0.0632, 0.7215], ["Ti", 0.713, 0.0865, 0.7636], ["O", 0.5148, 0.0524, 0.4991], ["Ti", 0.6392, 0.7903, 0.646], ["O", 0.5912, 0.0711, 0.8049], ["Ti", 0.371, 0.2679, 0.6406], ["O", 0.0129, 0.5095, 0.4977], ["O", 0.6907, 0.906, 0.8653], ["O", 0.4578, 0.7567, 0.8646], ["O", 0.7487, 0.0065, 0.5463], ["O", 0.5721, 0.932, 0.627], ["Ti", 0.8171, 0.8308, 0.9124], ["Ti", 0.3776, 0.897, 0.9161], ["Ti", 0.2001, 0.6774, 0.5547], ["O", 0.0781, 0.358, 0.578], ["O", 0.8986, 0.2821, 0.6266], ["O", 0.8159, 0.1581, 0.7177], ["O", 0.6214, 0.4326, 0.6318], ["O", 0.9769, 0.804, 0.6752], ["O", 0.5035, 0.2227, 0.8589], ["O", 0.6314, 0.3894, 0.7599], ["Ti", 0.6171, 0.7647, 0.8489], ["O", 0.0476, 0.6057, 0.7184], ["O", 0.6229, 0.7749, 0.7865], ["Ti", 0.4727, 0.4037, 0.7472], ["O", 0.0748, 0.5546, 0.8094], ["Ti", 0.356, 0.3984, 0.5322], ["O", 0.7886, 0.9437, 0.7646], ["Ti", 0.7722, 0.776, 0.7569], ["Ti", 0.0705, 0.3098, 0.6356], ["O", 0.1105, 0.6198, 0.9762], ["O", 0.3863, 0.3417, 0.5881], ["O", 0.0183, 0.2237, 0.6935]]}, "structure_after_r2scan": {"lattice_angstrom": [[10.99, 0.0, 0.0], [0.0, 10.99, 0.0], [0.0, 0.0, 30.508]], "sites_fractional": [["Si", 0.024, 0.0323, 0.4441], ["Si", 0.229, 0.2283, 0.4501], ["Si", 0.973, 0.474, 0.4488], ["Si", 0.2742, 0.7831, 0.4531], ["Si", 0.4761, 0.9903, 0.4539], ["Si", 0.7784, 0.2679, 0.4407], ["Si", 0.5289, 0.5198, 0.4518], ["Si", 0.7337, 0.7218, 0.4523], ["Ge", 0.1253, 0.3753, 0.4068], ["Si", 0.3764, 0.128, 0.4068], ["Ge", 0.1268, 0.8746, 0.4064], ["Si", 0.3803, 0.6316, 0.4109], ["Ge", 0.622, 0.3748, 0.4047], ["Si", 0.886, 0.1312, 0.3986], ["Ge", 0.6249, 0.8761, 0.4118], ["Si", 0.877, 0.6261, 0.4066], ["Si", 0.007, 0.2564, 0.3569], ["Ge", 0.2529, 0.0026, 0.3597], ["Si", 0.0001, 0.7495, 0.361], ["Ge", 0.2554, 0.5059, 0.3625], ["Si", 0.4977, 0.249, 0.3601], ["Ge", 0.7497, 0.9985, 0.3609], ["Si", 0.5015, 0.7522, 0.3621], ["Ge", 0.7525, 0.5025, 0.3593], ["Si", 0.1236, 0.1264, 0.3152], ["Si", 0.3764, 0.3736, 0.3152], ["Si", 0.1236, 0.6264, 0.3152], ["Si", 0.3764, 0.8736, 0.3152], ["Si", 0.6236, 0.1264, 0.3152], ["Si", 0.8764, 0.3736, 0.3152], ["Si", 0.6236, 0.6264, 0.3152], ["Si", 0.8764, 0.8736, 0.3152], ["Si", 0.9986, 0.0014, 0.2712], ["Si", 0.2514, 0.2486, 0.2712], ["Si", 0.9986, 0.5014, 0.2712], ["Si", 0.2514, 0.7486, 0.2712], ["Si", 0.4986, 0.0014, 0.2712], ["Si", 0.7514, 0.2486, 0.2712], ["Si", 0.4986, 0.5014, 0.2712], ["Si", 0.7514, 0.7486, 0.2712], ["Ge", 0.1236, 0.3736, 0.2261], ["Si", 0.3764, 0.1264, 0.2261], ["Ge", 0.1236, 0.8736, 0.2261], ["Si", 0.3764, 0.6264, 0.2261], ["Ge", 0.6236, 0.3736, 0.2261], ["Si", 0.8764, 0.1264, 0.2261], ["Ge", 0.6236, 0.8736, 0.2261], ["Si", 0.8764, 0.6264, 0.2261], ["Si", 0.9986, 0.2486, 0.1801], ["Ge", 0.2514, 0.0014, 0.1801], ["Si", 0.9986, 0.7486, 0.1801], ["Ge", 0.2514, 0.5014, 0.1801], ["Si", 0.4986, 0.2486, 0.1801], ["Ge", 0.7514, 0.0014, 0.1801], ["Si", 0.4986, 0.7486, 0.1801], ["Ge", 0.7514, 0.5014, 0.1801], ["Si", 0.1236, 0.1264, 0.1351], ["Si", 0.3764, 0.3736, 0.1351], ["Si", 0.1236, 0.6264, 0.1351], ["Si", 0.3764, 0.8736, 0.1351], ["Si", 0.6236, 0.1264, 0.1351], ["Si", 0.8764, 0.3736, 0.1351], ["Si", 0.6236, 0.6264, 0.1351], ["Si", 0.8764, 0.8736, 0.1351], ["Si", 0.9998, 0.9946, 0.0903], ["Si", 0.2482, 0.255, 0.0913], ["Si", 0.9899, 0.5074, 0.0922], ["Si", 0.2499, 0.7492, 0.0888], ["Si", 0.4982, 0.0006, 0.0927], ["Si", 0.7525, 0.2501, 0.0899], ["Si", 0.4995, 0.4971, 0.0899], ["Si", 0.752, 0.7483, 0.0911], ["Ge", 0.1074, 0.3751, 0.0481], ["Si", 0.3833, 0.1338, 0.05], ["Ge", 0.1158, 0.8663, 0.041], ["Si", 0.3758, 0.6218, 0.0445], ["Ge", 0.6281, 0.3756, 0.0426], ["Si", 0.8791, 0.1207, 0.0466], ["Ge", 0.616, 0.8695, 0.0476], ["Si", 0.8917, 0.6465, 0.0457], ["Si", 0.0177, 0.2251, 0.0021], ["Ge", 0.2385, 0.0296, 0.0062], ["Si", 0.0557, 0.753, 0.9764], ["Ge", 0.2194, 0.5143, 0.0031], ["Si", 0.5263, 0.2204, 0.0022], ["Ge", 0.7332, 0.0085, 0.0031], ["Si", 0.5163, 0.7281, 0.001], ["Ge", 0.7446, 0.5345, 0.0036], ["O", 0.7792, 0.4153, 0.8539], ["O", 0.6643, 0.2505, 0.5673], ["O", 0.7622, 0.1422, 0.8882], ["O", 0.2082, 0.7437, 0.4989], ["Ti", 0.4472, 0.0514, 0.7662], ["O", 0.7317, 0.1879, 0.4823], ["Ti", 0.962, 0.2347, 0.7489], ["O", 0.2912, 0.4648, 0.7396], ["O", 0.1079, 0.9525, 0.7227], ["O", 0.7466, 0.6889, 0.8914], ["Ti", 0.6318, 0.0729, 0.6612], ["O", 0.3697, 0.6656, 0.7743], ["O", 0.9803, 0.8879, 0.5695], ["O", 0.633, 0.6185, 0.4665], ["O", 0.449, 0.7861, 0.9582], ["O", 0.7771, 0.9483, 0.9508], ["O", 0.3591, 0.5757, 0.6538], ["O", 0.0027, 0.2642, 0.8629], ["O", 0.8048, 0.9959, 0.6496], ["Ti", 0.529, 0.527, 0.6613], ["O", 0.0701, 0.6227, 0.5774], ["O", 0.3304, 0.095, 0.8078], ["O", 0.1274, 0.1253, 0.4639], ["O", 0.4908, 0.1434, 0.6406], ["O", 0.4371, 0.8836, 0.7844], ["Ti", 0.3274, 0.7811, 0.8224], ["O", 0.9389, 0.3998, 0.7634], ["O", 0.9403, 0.2643, 0.9582], ["Ti", 0.4665, 0.5502, 0.8635], ["O", 0.3029, 0.6131, 0.8471], ["Ti", 0.9848, 0.5706, 0.7643], ["O", 0.4362, 0.441, 0.806], ["Ti", 0.7813, 0.4086, 0.7954], ["O", 0.5401, 0.5707, 0.719], ["O", 0.3857, 0.3956, 0.879], ["Ti", 0.7109, 0.5193, 0.8972], ["O", 0.4549, 0.3683, 0.6834], ["O", 0.8189, 0.5876, 0.7798], ["O", 0.5503, 0.5201, 0.9137], ["O", 0.1282, 0.8368, 0.9399], ["O", 0.7318, 0.7665, 0.7024], ["Ti", 0.086, 0.7828, 0.7133], ["O", 0.798, 0.7686, 0.4977], ["O", 0.5468, 0.6792, 0.6324], ["O", 0.4676, 0.8069, 0.6972], ["O", 0.8512, 0.4467, 0.5731], ["O", 0.3127, 0.749, 0.5924], ["Ti", 0.6544, 0.1243, 0.5272], ["O", 0.1205, 0.0296, 0.8358], ["Ti", 0.2258, 0.5401, 0.6922], ["Ti", 0.0042, 0.4821, 0.5558], ["Ti", 0.199, 0.0333, 0.6753], ["O", 0.3744, 0.8871, 0.467], ["O", 0.4858, 0.4481, 0.4965], ["Ti", 0.0958, 0.9248, 0.8898], ["O", 0.2356, 0.1913, 0.6448], ["O", 0.0331, 0.04, 0.6445], ["Ti", 0.1369, 0.2035, 0.8402], ["O", 0.8134, 0.2227, 0.7891], ["Ti", 0.4983, 0.7323, 0.7475], ["O", 0.2628, 0.2048, 0.8815], ["O", 0.7814, 0.4855, 0.9483], ["Ti", 0.2588, 0.5015, 0.8007], ["O", 0.2219, 0.3419, 0.8149], ["Ti", 0.3972, 0.2681, 0.8314], ["Ti", 0.8656, 0.8982, 0.5263], ["O", 0.7956, 0.7841, 0.6112], ["O", 0.1399, 0.1515, 0.9872], ["O", 0.9458, 0.9795, 0.4852], ["Ti", 0.755, 0.3383, 0.6054], ["O", 0.9186, 0.7478, 0.9554], ["Ti", 0.3268, 0.311, 0.9254], ["O", 0.2825, 0.2869, 0.4957], ["Ti", 0.9157, 0.1847, 0.9065], ["Ti", 0.6264, 0.0664, 0.8678], ["Ti", 0.9257, 0.8903, 0.625], ["Ti", 0.3622, 0.7564, 0.6495], ["Ti", 0.1894, 0.0073, 0.7781], ["O", 0.6269, 0.1232, 0.9853], ["O", 0.2797, 0.5291, 0.5399], ["O", 0.4528, 0.2654, 0.9588], ["O", 0.2735, 0.869, 0.873], ["O", 0.0916, 0.1656, 0.7755], ["O", 0.1992, 0.8429, 0.7899], ["O", 0.9602, 0.8471, 0.8752], ["O", 0.8677, 0.3731, 0.4602], ["O", 0.1621, 0.4279, 0.6552], ["O", 0.5089, 0.9957, 0.9005], ["O", 0.2366, 0.7198, 0.6923], ["Ti", 0.8974, 0.141, 0.6614], ["O", 0.4549, 0.2397, 0.7671], ["O", 0.2486, 0.424, 0.9548], ["O", 0.311, 0.0508, 0.727], ["O", 0.3081, 0.0032, 0.9534], ["O", 0.729, 0.2095, 0.652], ["O", 0.9664, 0.749, 0.7559], ["O", 0.2766, 0.9199, 0.6502], ["O", 0.6314, 0.6454, 0.9867], ["O", 0.6129, 0.5746, 0.8378], ["O", 0.0141, 0.0577, 0.9133], ["O", 0.6054, 0.063, 0.7218], ["Ti", 0.7354, 0.0787, 0.7656], ["O", 0.5207, 0.0573, 0.4994], ["Ti", 0.6652, 0.7931, 0.6454], ["O", 0.6063, 0.0576, 0.8047], ["Ti", 0.3914, 0.2669, 0.6394], ["O", 0.0234, 0.5106, 0.4973], ["O", 0.7046, 0.899, 0.8642], ["O", 0.4791, 0.7492, 0.8643], ["O", 0.7487, 0.0011, 0.5463], ["O", 0.5862, 0.9309, 0.6334], ["Ti", 0.8307, 0.8294, 0.914], ["Ti", 0.3883, 0.8993, 0.9197], ["Ti", 0.2133, 0.6745, 0.5533], ["O", 0.0989, 0.3543, 0.5759], ["O", 0.9221, 0.2665, 0.6203], ["O", 0.8563, 0.1225, 0.7206], ["O", 0.6556, 0.446, 0.6351], ["O", 0.0056, 0.794, 0.6642], ["O", 0.524, 0.2096, 0.8578], ["O", 0.6469, 0.3901, 0.7617], ["Ti", 0.6362, 0.7539, 0.8473], ["O", 0.0681, 0.5869, 0.7125], ["O", 0.6403, 0.7582, 0.785], ["Ti", 0.4867, 0.394, 0.7484], ["O", 0.1037, 0.5635, 0.8033], ["Ti", 0.3629, 0.3931, 0.5307], ["O", 0.8063, 0.9319, 0.7709], ["Ti", 0.7931, 0.7697, 0.7559], ["Ti", 0.0954, 0.2958, 0.6317], ["O", 0.1204, 0.6213, 0.9777], ["O", 0.4021, 0.3371, 0.5867], ["O", 0.0236, 0.2464, 0.6921]]}, "definitions": "The barrier for holes is the channel's valence edge less the insulator's, and that for electrons is the insulator's conduction edge less the channel's. By our own rule, the glass's valence edge passes over one filled level for every 20 anions, which in oxides usually puts it 0.2 to 0.7 eV under the highest, and with nitrogen can put it further. Its conduction edge passes over up to as many empty levels that are spread over fewer than ten atoms.", "notes_on_the_results": {"why_null": "Most of this design's stacks have no gap, so charge can cross their interfaces and pin the line-up. The mean barriers are left null, as are those of each stack with no gap."}, "run_times": ["r²SCAN and HSE06 on the channel's crystal in our DFT code (8 atoms): 120 s on 16 vCPUs (Intel Xeon).", "melt, quench and vibrations of the glass with PET-MAD, 6 runs (105 atoms): 1,273 to 3,228 s each on 4 vCPUs (AMD EPYC, Intel Xeon).", "r²SCAN relaxation of the glass in our DFT code, 6 runs (105 atoms): 143 to 1,404 s each on 16 vCPUs (AMD EPYC, Intel Xeon).", "levels of the glass in our DFT code, once with HSE06 and twice with dielectric-dependent PBE0, 6 runs (105 atoms): 282 to 732 s each on 16 vCPUs (AMD EPYC).", "melt and quench of the insulator on the channel with PET-MAD, 10 runs (221 atoms): 599 to 1,635 s each on 16 vCPUs (AMD EPYC, Intel Xeon).", "r²SCAN relaxation of the stack in our DFT code, 10 runs (221 atoms): 167 to 1,242 s each on 16 vCPUs (AMD EPYC, Intel Xeon)."]}